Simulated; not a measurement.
{"formula": "Co2MnGa", "space_group": "P4/mmm", "property": "electric field gradients and quadrupole couplings", "method": {"name": "r²SCAN", "program": "dft", "known_error": "In our tests on 74 crystals, none a known magnet or with a U, 83 quadrupole couplings lay typically 10% from the measured ones, but small ones can be far off, and in four salts with nearly degenerate d orbitals Fe's Mössbauer splittings were mostly 1.6 to 3 times too large."}, "notes": ["The gradients are for atoms at rest. Vzz is the tensor's principal value of largest size. A coupling is the size of eQVzz/h, for the isotope's tabulated quadrupole moment Q (Stone, IAEA, INDC(NDS)-0833, 2021).", "The gradients are those of the magnetic state, whose order, uneven filling of the orbitals or slight distortion can give a site a gradient or an asymmetry that the structure's symmetry forbids. Where it makes a site's atoms differ, the largest is given. An NQR line leaves out the hyperfine field of that order, which would split it.", "The remaining notes are on the crystal's structure and ground state.", "r²SCAN puts the magnetic metals Cr, Fe and Co too low in energy beside many of their compounds, so one that has been made can seem unstable, most of all where that element is among its competing phases.", "A non-collinear magnetic order, of which none was calculated, may be lower.", "r²SCAN can give a metal moments that are too large, or that the real one lacks, and can choose the wrong order."], "caution": "Some of these results are doubtful; see the notes after them.", "structure": {"cell": {"a": 3.989, "c": 2.892}, "sites": [["Co", "2e", 0, 0.5, 0.5], ["Mn", "1a", 0, 0, 0], ["Ga", "1c", 0.5, 0.5, 0]], "relaxed_in": "r²SCAN", "starting_structure": "a calculated one from the Open Quantum Materials Database"}, "values": {"sites": {"Co": {"Vzz_1e21_V_per_m2": 2.82, "asymmetry": 0.57, "isotope": "59Co", "quadrupole_coupling_size_MHz": 28.6, "highest_NQR_line_MHz": 5.92}, "Mn": {"Vzz_1e21_V_per_m2": -2.14, "asymmetry": 0.0, "isotope": "55Mn", "quadrupole_coupling_size_MHz": 17.1, "highest_NQR_line_MHz": 5.12}, "Ga": {"Vzz_1e21_V_per_m2": 3.18, "asymmetry": 0.0, "Vzz_axis": "along c", "isotope": "69Ga", "quadrupole_coupling_size_MHz": 13.2, "highest_NQR_line_MHz": 6.58}}}, "ground_state": {"method": "r²SCAN", "program": "dft", "energy_above_hull_meV_per_atom": 45, "magnetic_order": "ferromagnetic"}, "notes_on_the_results": {"notes": ["By Löwdin's projections, Ga's p orbital along the axis of Vzz holds 0.79 electrons, and the two across it 0.97 each on average. These counts move charge from anions to cations, so they compare only between sites with like neighbours, and to about 0.03 electron. In our tests an imbalance of under 0.2 electron followed the gradient poorly.", "At Co and Mn, a coarser mesh of k-points may change the gradient by up to a quarter, or by 0.04 × 10²¹ V/m² where it is small.", "The remaining notes are on the crystal's structure and ground state.", "Another structure of this formula, one from the Materials Project in space group Fm-3m, lies 44 meV per atom below the crystal."]}, "run_times": {"this_property": ["r²SCAN single point with electric field gradients, 2 runs (4 atoms, spin-polarised): 30 s (8,550 k-points) and 81 s (21,168 k-points) on 16 vCPUs (AMD EPYC).", "r²SCAN single point (4 atoms, 4,608 k-points, spin-polarised): 75 s on 4 vCPUs (AMD EPYC).", "Together these used 35 vCPU-minutes."]}}